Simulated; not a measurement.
{"material": "amorphous SiO₂/largely crystalline HfO₂ with an oxide layer of 75% La and 25% Sn", "family": "dipole layers between amorphous silica and largely crystalline hafnia", "design": {"dopant": "Sn", "codopant": "La", "share": 75}, "added_cations_1e14_per_cm2": {"La": 5.44, "Sn": 1.81}, "method": "Learned potentials made this structure. NEP89 quenched the two films, and PET-MAD relaxed them, and then, with every mass set to 25 u, melted the middle of the stack at 5000 K, held it at 3200 K for 4.5 ps, cooled it to 1400 K in 9 ps and then to 100 K, and relaxed it. r²SCAN at 500 eV (PAW, Γ point, dipole correction) then relaxed it for up to 12 steps, towards 0.12 eV/Å. Atoms tagged 0 stayed where the potentials put them, and those tagged 2 moved as one body. The undoped stacks' and crystalline oxides' values were calculated beforehand in the DFT code, with the same PAW files. A threshold shift is the vacuum step of a blank, which is the same stack with a layer of HfO₂, less this stack's.", "check_against_measurements": "This method missed its check: for six elements, differences between mean shifts were 0.32 V off, where 0.25 was allowed and predicting no change gives 0.44. That supports a large change's direction, and not its size. The other quantities are unchecked. No measured shift was compared for Sn.", "limits": "There is no silicon channel, gate metal or fixed charge, and the layer was put at the interface by hand. The potentials have no explicit long-range electrostatics. PET-MAD's energies favour large dipoles more than r²SCAN's do, so it probably exaggerates differences between layers. The slab's free faces can set its gap. The melt's height is fixed by an assumed volume for each oxide, which the added thickness mostly repeats.", "note": "This is one small glass. Its step scatters from glass to glass by 0.6 to 1.2 V, depending on the layer, so only the mean of many is a prediction. A state's shares are as the DFT code divides it among the atoms, and another division would give other shares.", "zero_of_the_shifts": "The blank only adds HfO₂ to HfO₂, which should shift nothing, yet its vacuum step lies 0.26 ± 0.05 V from that of the stack with no layer, for an unknown cause. So the zero of these shifts is unsure by about that much, and those from the blank were mostly more negative than the measured ones.", "threshold_shift_of_all_cells_V": {"mean": -0.511, "standard_error": 0.065, "cells": 123, "mean_from_the_stack_with_no_layer": -0.237}, "r2SCAN": {"vacuum_step_hafnia_less_silica_eV": 0.472, "slab_gap_eV": 3.509, "highest_filled_state_shares": {"O": 0.95, "Si": 0.0, "Hf": 0.05, "La": 0.0, "Sn": 0.0}, "lowest_empty_state_shares": {"O": 0.64, "Si": 0.16, "Hf": 0.02, "La": 0.1, "Sn": 0.08}, "threshold_shift_V": -1.269, "largest_force_left_eV_per_angstrom": 0.101, "dopants": {"La": {"effective_coordination_number": 4.85, "oxygen_bond_angstrom": 2.403, "share_of_its_oxygens_on_Si": 0.28, "share_of_its_oxygens_on_Hf": 0.76}, "Sn": {"effective_coordination_number": 5.38, "oxygen_bond_angstrom": 2.025, "share_of_its_oxygens_on_Si": 0.5, "share_of_its_oxygens_on_Hf": 0.67}}, "Si_O_Si_bridges": 42, "oxygens_on_one_Si": 12, "O_O_bonds": 0}, "structure_from_the_learned_potentials": {"cell_angstrom": [10.5, 10.5, 29.0], "elements": "O Si O O Si O O O Si O O O Si Si O O Si O O Si Si Si O O O O O O O Si Si O O Si O Si Si O Si O O O O O O O Si O O Si O Si O Si O Si O O O Si O O O Si O O Si Si O O O O O O Hf O O Hf O Hf O Hf O O Hf O O O O O O Hf O O Hf Hf O O Hf O Hf O O O O O O Hf Hf Hf O Hf O Hf Hf O Hf O O O O Hf O O O Hf Hf O O Hf O O O Hf O O Hf O O O Hf O O O La O La O O O O La Sn La O O La O Sn O O O O O La", "tags": "111010011110011110000000011011011100110100001000111110100110100100001011222122221211212122112121111122112111112221121122112212211222121112221221111111111111111111111", "positions_angstrom": [[9.544, 3.6, 11.238], [7.932, 9.788, 15.75], [5.989, 6.19, 8.996], [5.727, 4.44, 7.228], [4.532, 7.507, 11.676], [9.86, 3.636, 5.828], [4.069, 10.345, 7.567], [7.499, 8.204, 10.398], [8.81, 2.186, 11.088], [6.855, 3.823, 9.539], [0.725, 1.096, 14.31], [3.89, 1.062, 5.225], [5.192, 7.603, 6.013], [5.991, 2.721, 10.339], [0.703, 5.409, 10.275], [3.119, 5.833, 9.176], [1.553, 6.391, 9.217], [2.062, 2.992, 5.577], [9.553, 6.292, 5.986], [6.739, 4.906, 8.386], [4.602, 10.347, 6.022], [10.162, 10.208, 6.454], [0.714, 2.523, 7.765], [4.682, 3.587, 5.14], [3.867, 2.398, 7.483], [7.895, 7.393, 12.984], [1.685, 9.949, 11.312], [0.279, 1.008, 5.657], [8.908, 1.832, 9.496], [8.566, 8.717, 9.293], [3.622, 2.554, 5.864], [9.777, 9.313, 10.238], [4.797, 3.377, 11.147], [7.437, 7.004, 11.471], [6.201, 0.14, 6.189], [4.479, 6.776, 8.856], [0.701, 8.748, 10.821], [0.765, 1.598, 10.133], [4.22, 1.172, 8.509], [3.178, 0.983, 9.715], [7.399, 4.626, 5.252], [4.439, 8.884, 5.315], [8.222, 4.952, 7.7], [5.248, 6.187, 5.218], [5.607, 1.535, 9.277], [1.017, 6.368, 7.694], [5.783, 4.693, 5.636], [9.318, 7.638, 8.322], [10.145, 5.474, 12.863], [9.868, 5.177, 11.317], [3.314, 6.54, 12.136], [2.072, 0.965, 10.874], [9.308, 1.324, 12.38], [8.778, 4.847, 6.153], [8.661, 8.362, 15.438], [7.301, 9.563, 6.692], [8.658, 9.953, 5.913], [7.186, 2.211, 11.401], [0.621, 7.654, 11.987], [10.303, 7.266, 7.078], [1.816, 2.455, 16.174], [10.142, 0.188, 8.008], [4.367, 7.405, 7.383], [9.855, 0.473, 13.685], [7.586, 9.566, 8.295], [0.325, 8.695, 6.424], [10.347, 1.604, 8.776], [0.586, 2.57, 6.149], [1.475, 7.944, 9.629], [6.732, 8.081, 6.29], [5.91, 6.553, 11.772], [4.412, 7.86, 10.067], [8.765, 9.456, 21.845], [5.266, 6.733, 22.044], [1.767, 8.208, 23.43], [7.006, 0.307, 20.123], [3.508, 1.812, 23.854], [0.013, 0.371, 22.324], [5.259, 4.204, 21.848], [0.013, 5.62, 22.331], [10.447, 9.179, 18.435], [5.268, 8.207, 23.435], [4.855, 3.33, 18.726], [9.954, 1.12, 17.269], [7.014, 0.369, 22.331], [2.266, 7.92, 19.314], [7.012, 1.809, 23.859], [9.896, 4.195, 17.675], [0.016, 9.503, 23.797], [1.764, 6.733, 22.042], [5.267, 5.918, 17.408], [8.847, 5.387, 18.904], [1.762, 1.484, 22.038], [2.481, 3.98, 13.95], [8.76, 2.956, 23.435], [1.655, 9.733, 19.647], [8.673, 6.913, 17.817], [6.219, 4.752, 15.014], [2.918, 2.08, 14.24], [3.86, 7.38, 15.234], [1.76, 2.955, 23.431], [7.019, 9.503, 23.807], [2.189, 4.184, 18.288], [4.189, 2.751, 16.299], [3.515, 7.063, 23.854], [3.496, 0.127, 20.23], [3.612, 5.721, 20.16], [5.306, 6.285, 19.336], [10.257, 7.877, 16.9], [1.759, 5.964, 19.262], [0.012, 1.808, 23.855], [3.514, 5.62, 22.329], [8.765, 6.734, 22.043], [5.262, 9.998, 19.556], [8.729, 2.711, 17.007], [8.763, 1.486, 22.042], [5.692, 4.046, 16.834], [4.938, 0.546, 17.876], [3.518, 9.505, 23.806], [0.017, 7.061, 23.858], [8.478, 2.085, 19.017], [8.984, 0.17, 18.991], [5.271, 9.454, 21.849], [5.264, 1.482, 22.045], [7.02, 5.495, 20.107], [8.767, 8.207, 23.432], [7.013, 5.619, 22.332], [10.462, 5.713, 20.117], [0.975, 6.416, 17.46], [3.513, 0.37, 22.328], [7.003, 4.251, 23.809], [1.77, 9.454, 21.844], [2.096, 0.685, 18.178], [5.26, 2.957, 23.434], [4.943, 1.848, 14.067], [0.048, 0.355, 20.256], [3.097, 2.516, 17.991], [8.754, 4.206, 21.851], [7.018, 7.059, 23.86], [1.76, 4.204, 21.848], [5.156, 0.793, 15.893], [0.006, 4.251, 23.805], [3.509, 4.254, 23.806], [7.924, 10.022, 17.341], [2.839, 4.397, 11.72], [10.106, 9.464, 13.29], [6.632, 2.904, 20.065], [8.513, 5.942, 10.84], [0.375, 6.896, 15.022], [6.348, 9.726, 15.324], [4.579, 8.704, 12.723], [0.808, 4.628, 15.748], [9.787, 7.486, 13.521], [5.912, 7.164, 15.02], [6.786, 2.201, 16.178], [3.224, 0.269, 15.342], [7.173, 2.972, 13.94], [5.53, 8.168, 19.088], [1.158, 0.568, 16.373], [8.607, 0.494, 14.794], [7.375, 4.1, 17.947], [9.146, 3.402, 15.165], [0.997, 9.199, 15.912], [2.484, 1.811, 12.187], [2.53, 8.52, 14.027]]}, "structure_after_r2SCAN": {"cell_angstrom": [10.5, 10.5, 29.0], "elements": "O Si O O Si O O O Si O O O Si Si O O Si O O Si Si Si O O O O O O O Si Si O O Si O Si Si O Si O O O O O O O Si O O Si O Si O Si O Si O O O Si O O O Si O O Si Si O O O O O O Hf O O Hf O Hf O Hf O O Hf O O O O O O Hf O O Hf Hf O O Hf O Hf O O O O O O Hf Hf Hf O Hf O Hf Hf O Hf O O O O Hf O O O Hf Hf O O Hf O O O Hf O O Hf O O O Hf O O O La O La O O O O La Sn La O O La O Sn O O O O O La", "tags": "111010011110011110000000011011011100110100001000111110100110100100001011222122221211212122112121111122112111112221121122112212211222121112221221111111111111111111111", "positions_angstrom": [[9.535, 3.617, 11.174], [7.986, 9.764, 15.658], [5.992, 6.195, 8.972], [5.727, 4.44, 7.228], [4.56, 7.444, 11.65], [9.86, 3.636, 5.828], [4.069, 10.345, 7.567], [7.482, 8.2, 10.373], [8.799, 2.2, 11.043], [6.86, 3.807, 9.512], [0.759, 1.07, 14.195], [3.89, 1.062, 5.225], [5.192, 7.603, 6.013], [5.988, 2.704, 10.3], [0.691, 5.42, 10.246], [3.117, 5.842, 9.155], [1.554, 6.411, 9.216], [2.062, 2.992, 5.577], [9.553, 6.292, 5.986], [6.739, 4.906, 8.386], [4.602, 10.347, 6.022], [10.162, 10.208, 6.454], [0.714, 2.523, 7.765], [4.682, 3.587, 5.14], [3.867, 2.398, 7.483], [7.859, 7.356, 12.92], [1.7, 9.936, 11.296], [0.279, 1.008, 5.657], [8.901, 1.848, 9.454], [8.562, 8.716, 9.29], [3.622, 2.554, 5.864], [9.772, 9.323, 10.22], [4.761, 3.366, 11.038], [7.419, 6.973, 11.412], [6.201, 0.14, 6.189], [4.479, 6.776, 8.856], [0.686, 8.748, 10.819], [0.758, 1.582, 10.13], [4.22, 1.172, 8.509], [3.162, 0.973, 9.686], [7.399, 4.626, 5.252], [4.439, 8.884, 5.315], [8.222, 4.952, 7.7], [5.248, 6.187, 5.218], [5.624, 1.506, 9.243], [1.017, 6.368, 7.694], [5.783, 4.693, 5.636], [9.318, 7.638, 8.322], [10.058, 5.491, 12.828], [9.846, 5.193, 11.279], [3.289, 6.535, 12.046], [2.073, 0.953, 10.86], [9.311, 1.364, 12.329], [8.778, 4.847, 6.153], [8.712, 8.338, 15.31], [7.301, 9.563, 6.692], [8.658, 9.953, 5.913], [7.177, 2.206, 11.355], [0.601, 7.627, 11.952], [10.303, 7.266, 7.078], [1.896, 2.496, 16.029], [10.142, 0.188, 8.008], [4.367, 7.405, 7.383], [9.874, 0.476, 13.602], [7.586, 9.566, 8.295], [0.325, 8.695, 6.424], [10.347, 1.604, 8.776], [0.586, 2.57, 6.149], [1.469, 7.964, 9.611], [6.732, 8.081, 6.29], [5.909, 6.447, 11.669], [4.434, 7.872, 10.057], [8.899, 9.544, 21.666], [5.399, 6.821, 21.865], [1.9, 8.295, 23.251], [7.119, 0.374, 19.958], [3.641, 1.899, 23.675], [0.146, 0.458, 22.145], [5.392, 4.291, 21.668], [0.146, 5.707, 22.152], [10.544, 9.215, 18.342], [5.401, 8.294, 23.255], [4.945, 3.367, 18.549], [10.036, 1.162, 17.15], [7.147, 0.457, 22.152], [2.41, 8.0, 19.125], [7.145, 1.896, 23.68], [9.996, 4.234, 17.535], [0.149, 9.59, 23.618], [1.897, 6.82, 21.863], [5.358, 5.969, 17.25], [8.969, 5.424, 18.792], [1.896, 1.571, 21.859], [2.556, 4.012, 13.836], [8.893, 3.043, 23.256], [1.785, 9.805, 19.494], [8.767, 6.958, 17.732], [6.262, 4.812, 14.859], [3.039, 2.121, 14.169], [3.736, 7.297, 15.16], [1.894, 3.043, 23.252], [7.152, 9.59, 23.628], [2.317, 4.277, 18.087], [4.264, 2.804, 16.121], [3.649, 7.151, 23.675], [3.621, 0.224, 20.056], [3.749, 5.803, 19.987], [5.438, 6.368, 19.171], [10.325, 7.923, 16.822], [1.895, 6.043, 19.111], [0.146, 1.896, 23.676], [3.647, 5.708, 22.15], [8.898, 6.821, 21.864], [5.382, 10.059, 19.408], [8.816, 2.756, 16.892], [8.896, 1.574, 21.862], [5.78, 4.095, 16.698], [5.05, 0.612, 17.729], [3.651, 9.593, 23.626], [0.15, 7.148, 23.679], [8.581, 2.146, 18.89], [9.093, 0.221, 18.894], [5.404, 9.541, 21.67], [5.397, 1.57, 21.866], [7.14, 5.568, 19.94], [8.9, 8.294, 23.252], [7.146, 5.706, 22.153], [10.599, 5.789, 19.955], [1.068, 6.489, 17.329], [3.646, 0.457, 22.149], [7.137, 4.339, 23.629], [1.903, 9.542, 21.665], [2.198, 0.731, 18.01], [5.393, 3.045, 23.254], [5.048, 1.864, 13.932], [0.19, 0.465, 20.082], [3.184, 2.58, 17.833], [8.888, 4.293, 21.671], [7.151, 7.147, 23.68], [1.894, 4.292, 21.669], [5.258, 0.826, 15.763], [0.139, 4.339, 23.625], [3.642, 4.342, 23.626], [8.05, 10.0, 17.239], [2.81, 4.383, 11.641], [10.052, 9.48, 13.112], [6.729, 2.972, 19.915], [8.495, 5.931, 10.748], [0.447, 6.958, 14.904], [6.401, 9.71, 15.246], [4.716, 8.555, 12.782], [0.905, 4.695, 15.65], [9.74, 7.52, 13.488], [5.814, 7.193, 14.863], [6.864, 2.251, 16.051], [3.306, 0.302, 15.23], [7.28, 3.049, 13.838], [5.667, 8.242, 18.92], [1.222, 0.619, 16.245], [8.65, 0.479, 14.721], [7.47, 4.166, 17.79], [9.238, 3.418, 15.04], [1.017, 9.259, 15.788], [2.522, 1.814, 12.134], [2.481, 8.511, 13.971]]}, "run_times": ["melt and quench of 2 cells with the learned potential PET-MAD, 64 runs (165 atoms): 2,073 to 5,273 s each on 4 vCPUs (AMD EPYC, Intel Xeon).", "r²SCAN relaxation, 128 runs (165 atoms): 131 to 2,076 s each on 16 vCPUs (AMD EPYC, Intel Xeon).", "HSE06 single point, 4 runs (165 atoms): 405 to 463 s each on 16 vCPUs (AMD EPYC)."]}